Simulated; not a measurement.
{"formula": "Mg3CdTe4", "space_group": "P-43m", "property": "a dopant's or impurity's charge states, levels and formation energy", "of": {"defect": "Rh on Cd's site"}, "series": ["Guests on Cd's site in Mg3CdTe4 (P-43m)", "Rh on Cd's site in different crystals"], "results": {"r²SCAN+rVV10": {"method": {"name": "r²SCAN+rVV10 supercell at one k-point, searched from several starting structures in PBEsol, corrected for its size, and set against HSE06's band edges, with the energies of the states that are stable or nearly so from a larger supercell of 96 atoms", "program": "VASP 6.6.1 for the supercells and the alignment of the band edges, and our DFT code for the host's permittivities, gap in HSE06 and competing phases, with our own scripts for the search, the relaxations and the size correction", "known_error": "As it's run here, against 33 measured levels of 4d and 5d metals on a site (21 in Si or Ge), this method was 0.18 eV off on average, or 14% of the gap (35% at worst), and mostly too high, where guessing mid-gap is 26% off. Any that it didn't find in the gap (5) count as at its edge. That passed our mark. The tests of the method as it's run here weren't blind: the calculation, and our rules for which values count, were refined after results on those cases had been seen, though nothing was fitted to them. Formation energies were checked only for 8 interstitial 3d metals in Si, and were 0.43 eV (16%) from measured ones on average, and mostly too low.", "formation_energies": "They are VASP's, all raised by 0.01 eV, which is our DFT code's difference from it on single points at a charge of 0, each with its own elements. That is because VASP's PAW files here are lighter."}, "values": {"host_band_gap_in_HSE06_eV": 2.75, "stable_charges": [2, 1, 0, -1], "transition_levels": [{"charges": "+2/+1", "above_valence_band_eV": 0.1, "below_conduction_band_eV": 2.65}, {"charges": "+1/0", "above_valence_band_eV": 0.54, "below_conduction_band_eV": 2.21}, {"charges": "0/-1", "above_valence_band_eV": 1.92, "below_conduction_band_eV": 0.83}], "formation_energy_with_fermi_level_at_valence_band_top_eV": {"+3": 1.94, "+2": 1.47, "+1": 1.57, "0": 2.11, "-1": 4.03, "-2": 7.12, "-3": 10.32}, "formation_energy_with_fermi_level_in_mid_gap_eV": 2.11, "growth_for_these_energies": {"favours_the_defect": "most", "chemical_potentials_from_elements_at_0_K_eV": {"Rh": -0.04, "Cd": -0.26}, "in_equilibrium_with": ["solid RhTe (structure by analogy)", "solid CdTe from the Materials Project"]}, "unpaired_electrons": {"+2": 1, "+1": 2, "0": 3, "-1": 2}}, "bader_charges": {"method": "Bader's partition of r²SCAN+rVV10's density in our DFT code, on VASP's structures and spins, in units of e. They are usually much smaller than formal charges.", "by_the_cell's_charge": {"+2": {"guest": 0.01, "atom_that_it_replaces": 0.62, "nearest_neighbours": [{"element": "Te", "count": 4, "mean_charge": -0.88, "in_the_perfect_crystal": -1.36}]}, "+1": {"guest": 0.09, "atom_that_it_replaces": 0.62, "nearest_neighbours": [{"element": "Te", "count": 4, "mean_charge": -1.06, "in_the_perfect_crystal": -1.36}]}, "0": {"guest": 0.16, "atom_that_it_replaces": 0.62, "nearest_neighbours": [{"element": "Te", "count": 4, "mean_charge": -1.24, "in_the_perfect_crystal": -1.36}]}, "−1": {"guest": 0.01, "atom_that_it_replaces": 0.62, "nearest_neighbours": [{"element": "Te", "count": 4, "mean_charge": -1.37, "in_the_perfect_crystal": -1.36}]}}}, "second_code": {"method": "Our DFT code repeated the stable states in r²SCAN+rVV10 as single points on VASP's structures and spins, with its own PAW files and its own energies of the elements. It then searched each for a lower electronic state, with the spin free and the atoms held. The structures, the band edges, any change in a larger supercell and any hydrogen-like estimate are taken from the first calculation, so those aren't checked.", "levels_above_valence_band": {"(+2/+1)": {"VASP_eV": 0.1, "dft_eV": 0.1, "difference_as_percent_of_the_gap": -0.1}, "(+1/0)": {"VASP_eV": 0.54, "dft_eV": 0.53, "difference_as_percent_of_the_gap": -0.4}, "(0/−1)": {"VASP_eV": 1.92, "dft_eV": 1.9, "difference_as_percent_of_the_gap": -0.5}}, "formation_energy_from_the_elements_in_mid_gap": {"VASP_eV": 2.32, "dft_eV": 2.33, "difference_as_percent": 0.3}, "search_by_charge": {"+2": "It found no state more than 0.05 eV lower.", "+1": "It found no state more than 0.05 eV lower.", "0": "It found no state more than 0.05 eV lower.", "−1": "It found no state more than 0.05 eV lower."}}}, "HSE06": {"method": {"name": "HSE06 supercell at one k-point, with the atoms relaxed from where r²SCAN+rVV10 left them after a search in PBEsol, and corrected for its size, with r²SCAN+rVV10's changes of energy in a larger supercell of 96 atoms", "program": "Our DFT code, after the semilocal runs in VASP 6.6.1, with our own scripts for the search, the relaxations and the size correction", "known_error": "As it's run here, against 33 measured levels of 4d and 5d metals on a site (21 in Si or Ge), this method was 0.12 eV off on average, or 10% of the gap (32% at worst), and mostly too high, where guessing mid-gap is 26% off. Any that it didn't find in the gap (6) count as at its edge. That passed our mark. The tests of the method as it's run here weren't blind: the calculation, and our rules for which values count, were refined after results on those cases had been seen, though nothing was fitted to them."}, "values": {"host_band_gap_eV": 2.75, "stable_charges": [1, 0, -1], "transition_levels": [{"charges": "+1/0", "above_valence_band_eV": 0.31, "below_conduction_band_eV": 2.44}, {"charges": "0/-1", "above_valence_band_eV": 1.75, "below_conduction_band_eV": 1.0}], "capture_of_a_carrier": {"charge_before": -1, "captures": "hole", "zero_phonon_line_eV": 1.75, "relaxation_energy_eV": 0.31, "mean_phonon_energy_meV": 22, "huang_rhys_factor": 14.1, "classical_barrier_to_nonradiative_capture_eV": 1.68, "emission_peak_if_radiative_eV": 1.44, "emission_width_at_300_K_eV": 0.31}}}, "DD-RSH-CAM": {"method": {"name": "DD-RSH-CAM supercell at one k-point, with the atoms relaxed from where r²SCAN+rVV10 left them after a search in PBEsol, and corrected for its size, with r²SCAN+rVV10's changes of energy in a larger supercell of 96 atoms", "program": "Our DFT code, after the semilocal runs in VASP 6.6.1, with our own scripts for the search, the relaxations and the size correction", "known_error": "As it's run here, against 31 measured levels of 4d and 5d metals on a site (21 in Si or Ge), this method was 0.17 eV off on average, or 13% of the gap (32% at worst), and mostly too high, where guessing mid-gap is 25% off. Any that it didn't find in the gap (6) count as at its edge. That passed our mark. It gave no value for 2 more. The tests of the method as it's run here weren't blind: the calculation, and our rules for which values count, were refined after results on those cases had been seen, though nothing was fitted to them."}, "values": {"host_band_gap_eV": 3.35, "stable_charges": [1, 0, -1], "transition_levels": [{"charges": "+1/0", "above_valence_band_eV": 0.2, "below_conduction_band_eV": 3.15}, {"charges": "0/-1", "above_valence_band_eV": 2.0, "below_conduction_band_eV": 1.35}]}}}, "formation_energy_from_the_elements_in_mid_gap": {"about": "The guest comes from its element at 0 K, and any atom that it replaces returns to its own, so no compound limits their chemical potentials. The Fermi level is in the middle of HSE06's gap, and each method has its own lowest charge there. The elements have r²SCAN's structures and magnetic orders in each method, but for weak moments and moves worth under 0.05 eV, and any change that r²SCAN found in a larger supercell is added in each. Unless it's noted otherwise, the r²SCAN and rev-vdW-DF2 values are VASP's, shifted by our DFT code's difference from it on single points in r²SCAN. The HSE06 value comes from the same code and supercells as its levels, with no dispersion forces. The rev-vdW-DF2 value comes from single points in VASP on r²SCAN's structures and spins, at each charge within 0.5 eV of the lowest in r²SCAN. HSE06's and rev-vdW-DF2's formation energies haven't been checked against measurements. HSE06's value rests on elemental Rh, and a hybrid is poorly suited to a metal with partly filled d bands.", "r²SCAN+rVV10": {"program": "VASP, shifted towards our DFT code", "charge": 0, "energy_eV": 2.33}, "HSE06": {"program": "our DFT code", "charge": 0, "energy_eV": 1.73, "by_charge_with_fermi_level_at_valence_band_top_eV": {"+1": 1.42, "0": 1.73, "−1": 3.48}}, "rev-vdW-DF2": {"program": "VASP, shifted towards our DFT code", "charge": 0, "energy_eV": 2.47}, "agreement": {"on_the_sign": "they agree", "spread_eV": 0.74, "spread_as_percent_of_the_mean_size": 34}}, "explaining_quantities": {"about": "These are for the first supercell, and the charges that came out stable, except those whose energy is only an estimate. Each functional relaxes from the last one's structure, and stops once it's predicted to gain under 8 meV more (16 in r²SCAN, after its first step), so distances may be a few hundredths of an Å off its own minimum, or still the last one's. One k-point can split bonds that should be equal, by as much as 6% for a soft centre in a narrow gap, and so a splitting of that size doesn't show a real distortion. A guest's move off its site may be false too. Orbitals are Kohn–Sham ones at the supercell's one k-point, which misses the band edges, and count from that functional's own valence-band top with no correction for the cell's charge, so they aren't transition levels. The nearest atoms needn't all be bonded.", "host_band_edges_on_r²SCAN+rVV10's_structure_with_the_mean_potentials_aligned": {"r²SCAN+rVV10": {"valence_band_top_eV": 0.0, "conduction_band_bottom_eV": 2.4}, "HSE06": {"valence_band_top_eV": -0.29, "conduction_band_bottom_eV": 2.46}}, "host_static_permittivity_in_r²SCAN_principal_values": [7.9, 7.9, 7.9], "r²SCAN+rVV10": {"moments_and_shares": "within VASP's atomic spheres", "nearest_atoms_of_the_replaced_atom_Å": {"Te": [2.83, 2.83, 2.83, 2.83]}, "by_charge": {"+2": {"no_atom_moved_in_this_functional": true, "nearest_atoms_Å": {"Te": [2.55, 2.55, 2.57, 2.57]}, "guest_off_its_site_Å": 0.11, "largest_move_of_a_host_atom_Å": 0.35, "the_cell's_moment_μB": 1, "moment_on_the_guest_μB": 0.48, "highest_filled_orbital": {"eV": -0.13, "percent_on_the_guest": 38}, "lowest_empty_orbital": {"eV": 0.31, "percent_on_the_guest": 49}}, "+1": {"nearest_atoms_Å": {"Te": [2.62, 2.62, 2.62, 2.63]}, "guest_off_its_site_Å": 0.02, "largest_move_of_a_host_atom_Å": 0.28, "the_cell's_moment_μB": 2, "moment_on_the_guest_μB": 1.14, "highest_filled_orbital": {"eV": 0.08, "percent_on_the_guest": 41}, "lowest_empty_orbital": {"eV": 0.53, "percent_on_the_guest": 49}}, "0": {"nearest_atoms_Å": {"Te": [2.68, 2.68, 2.69, 2.69]}, "guest_off_its_site_Å": 0.01, "largest_move_of_a_host_atom_Å": 0.16, "the_cell's_moment_μB": 3, "moment_on_the_guest_μB": 1.77, "highest_filled_orbital": {"eV": 0.32, "percent_on_the_guest": 44}, "lowest_empty_orbital": {"eV": 1.45, "percent_on_the_guest": 75}}, "-1": {"nearest_atoms_Å": {"Te": [2.68, 2.68, 2.72, 2.72]}, "guest_off_its_site_Å": 0.27, "largest_move_of_a_host_atom_Å": 0.28, "the_cell's_moment_μB": 2, "moment_on_the_guest_μB": 1.4, "highest_filled_orbital": {"eV": 1.47, "percent_on_the_guest": 78}, "lowest_empty_orbital": {"eV": 2.4, "percent_on_the_guest": 82}}}}, "HSE06": {"moments_and_shares": "Hirshfeld's and Voronoi's, in our DFT code", "nearest_atoms_of_the_replaced_atom_Å": {"Te": [2.83, 2.83, 2.83, 2.83]}, "by_charge": {"+1": {"no_atom_moved_in_this_functional": true, "nearest_atoms_Å": {"Te": [2.62, 2.62, 2.62, 2.63]}, "guest_off_its_site_Å": 0.02, "largest_move_of_a_host_atom_Å": 0.28, "the_cell's_moment_μB": 2, "moment_on_the_guest_μB": 1.22, "highest_filled_orbital": {"eV": -0.07, "percent_on_the_guest": 19}, "lowest_empty_orbital": {"eV": 0.89, "percent_on_the_guest": 33}}, "0": {"no_atom_moved_in_this_functional": true, "nearest_atoms_Å": {"Te": [2.68, 2.68, 2.69, 2.69]}, "guest_off_its_site_Å": 0.01, "largest_move_of_a_host_atom_Å": 0.16, "the_cell's_moment_μB": 3, "moment_on_the_guest_μB": 1.9, "highest_filled_orbital": {"eV": 0.14, "percent_on_the_guest": 22}, "lowest_empty_orbital": {"eV": 2.05, "percent_on_the_guest": 57}}, "-1": {"nearest_atoms_Å": {"Te": [2.69, 2.69, 2.74, 2.74]}, "guest_off_its_site_Å": 0.26, "largest_move_of_a_host_atom_Å": 0.25, "the_cell's_moment_μB": 2, "moment_on_the_guest_μB": 1.52, "highest_filled_orbital": {"eV": 1.13, "percent_on_the_guest": 52}, "lowest_empty_orbital": {"eV": 3.18, "percent_on_the_guest": 58}}}}, "DD-RSH-CAM": {"moments_and_shares": "Hirshfeld's and Voronoi's, in our DFT code", "nearest_atoms_of_the_replaced_atom_Å": {"Te": [2.84, 2.84, 2.84, 2.84]}, "by_charge": {"+1": {"no_atom_moved_in_this_functional": true, "nearest_atoms_Å": {"Te": [2.63, 2.63, 2.63, 2.63]}, "guest_off_its_site_Å": 0.02, "largest_move_of_a_host_atom_Å": 0.28, "the_cell's_moment_μB": 2, "moment_on_the_guest_μB": 1.62, "highest_filled_orbital": {"eV": -0.2, "percent_on_the_guest": 10}, "lowest_empty_orbital": {"eV": 1.04, "percent_on_the_guest": 23}}, "0": {"nearest_atoms_Å": {"Te": [2.73, 2.73, 2.73, 2.73]}, "guest_off_its_site_Å": 0.01, "largest_move_of_a_host_atom_Å": 0.12, "the_cell's_moment_μB": 3, "moment_on_the_guest_μB": 2.17, "highest_filled_orbital": {"eV": -0.11, "percent_on_the_guest": 12}, "lowest_empty_orbital": {"eV": 2.93, "percent_on_the_guest": 61}}, "-1": {"nearest_atoms_Å": {"Te": [2.74, 2.74, 2.79, 2.79]}, "guest_off_its_site_Å": 0.26, "largest_move_of_a_host_atom_Å": 0.21, "the_cell's_moment_μB": 2, "moment_on_the_guest_μB": 1.69, "highest_filled_orbital": {"eV": 0.84, "percent_on_the_guest": 43}, "lowest_empty_orbital": {"eV": 4.26, "percent_on_the_guest": 21}}}}}, "structure": {"host": {"relaxed_in": "r²SCAN+rVV10", "relaxed_by": "our DFT code", "cell": {"a": 6.458}, "sites": [["Mg", "3c", 0, 0.5, 0.5], ["Cd", "1a", 0, 0, 0], ["Te", "4e", 0.2529, 0.2529, 0.2529]], "starting_structure": "an ordered model of a disordered alloy, made by putting other elements into a structure from the Materials Project or the Crystallography Open Database and relaxing it with the learned potential PET-OMat"}, "defect_in_r²SCAN+rVV10": {"supercell_vectors_Å": [[6.458, -6.458, 6.458], [6.458, -6.458, -6.458], [6.458, 12.917, 0.0]], "the_16_nearest_atoms_from_the_guest_by_charge_Å": {"+2": [["Te", 1.46, 1.43, 1.53], ["Te", -1.46, -1.42, 1.54], ["Te", -1.61, 1.57, -1.25], ["Te", 1.61, -1.56, -1.26], ["Mg", 0.06, 3.2, -3.02], ["Mg", -0.06, -3.2, -3.03], ["Mg", -3.23, -0.06, -3.04], ["Mg", 3.24, 0.07, -3.04], ["Mg", -3.26, -3.22, 0.03], ["Mg", 3.25, 3.24, 0.03], ["Mg", 0.06, -3.21, 3.29], ["Mg", -0.06, 3.23, 3.29], ["Mg", 3.24, -0.07, 3.31], ["Mg", -3.25, 0.08, 3.31], ["Mg", -3.33, 3.33, 0.22], ["Mg", 3.33, -3.33, 0.21]], "+1": [["Te", 1.57, 1.57, 1.39], ["Te", -1.58, -1.57, 1.38], ["Te", -1.58, 1.57, -1.39], ["Te", 1.58, -1.57, -1.39], ["Mg", 0.04, 3.18, -3.14], ["Mg", -0.04, -3.19, -3.14], ["Mg", 0.02, -3.21, 3.12], ["Mg", -0.02, 3.21, 3.13], ["Mg", 3.22, -0.04, 3.12], ["Mg", -3.2, -0.04, -3.13], ["Mg", 3.21, 0.04, -3.13], ["Mg", -3.22, 0.04, 3.12], ["Mg", 3.3, 3.29, -0.09], ["Mg", -3.3, -3.29, -0.09], ["Mg", -3.31, 3.31, 0.05], ["Mg", 3.31, -3.31, 0.04]], "0": [["Te", 1.56, 1.54, 1.55], ["Te", -1.55, -1.55, 1.55], ["Te", 1.56, -1.55, -1.54], ["Te", -1.56, 1.55, -1.54], ["Mg", 0.01, 3.2, -3.2], ["Mg", 0.0, 3.2, 3.19], ["Mg", -3.2, 0.02, 3.19], ["Mg", 0.0, -3.2, -3.2], ["Mg", 0.01, -3.21, 3.19], ["Mg", 3.21, -0.02, 3.2], ["Mg", -3.2, -0.01, -3.2], ["Mg", 3.21, 0.0, -3.2], ["Mg", 3.21, 3.2, -0.01], ["Mg", -3.21, -3.21, -0.01], ["Mg", -3.21, 3.21, 0.01], ["Mg", 3.21, -3.21, 0.0]], "-1": [["Te", 1.68, -1.67, -1.25], ["Te", -1.68, 1.68, -1.24], ["Te", 1.48, 1.49, 1.73], ["Te", -1.49, -1.48, 1.73], ["Mg", 0.03, -3.19, -2.87], ["Mg", 3.19, -0.03, -2.87], ["Mg", -0.05, 3.2, -2.87], ["Mg", -3.2, 0.04, -2.87], ["Mg", -3.17, -3.16, 0.32], ["Mg", 3.16, 3.17, 0.32], ["Mg", 3.14, 0.03, 3.4], ["Mg", -0.03, -3.15, 3.4], ["Mg", -3.15, -0.01, 3.4], ["Mg", 0.02, 3.16, 3.4], ["Mg", 3.28, -3.28, 0.29], ["Mg", -3.29, 3.29, 0.29]]}}}, "notes": {"on all the methods": ["Charges from +3 to −3 were calculated, in a supercell of 48 atoms whose images lie 11.2 Å apart. There, at one mean-value k-point, away from Γ, VASP relaxed 67 defect structures with PBEsol, and then, with r²SCAN+rVV10, the best at each charge that the defect held. A relaxation stops, often at its first step in the second functional, once it is predicted to gain under 4 meV more in the first or 8 meV in the second (16 after its first step), and that gain is counted. One that runs out of steps may have up to 50 meV left. The size correction (after Kumagai and Oba) uses a static permittivity of 7.9. Of the structures in PBEsol, 32 began from random distortions, at charges of +3, +2, +1, 0, −1 and −2. Where PBEsol left other forms near the best there, the lowest few were relaxed in r²SCAN+rVV10 too. Last, five in PBEsol began from the best structure of a nearby charge. That stage, with its finds carried to nearby charges, lowered the first supercell's own state by 0.10 eV at −2 and 0.68 eV at −3.", "Only the nearest neighbours are listed, so longer bonds may be left out.", "Every value leaves out spin–orbit coupling, which in r²SCAN+rVV10 narrows the host's gap by 0.26 eV (11%).", "The host was relaxed with its symmetry kept. On a coarser k-mesh that both codes took, VASP's gap with the supercell's PAW files differs from our DFT code's in HSE06 by −0.081 eV (−3.0%), and in DD-RSH-CAM by −0.085 eV (−2.5%). The conduction-band bottom is set by our DFT code's gap, so depths below it from VASP's cells would change by as much against VASP's own.", "DD-RSH-CAM's share of exact exchange comes from the electronic permittivity in r²SCAN, and wasn't made self-consistent. Fitted to the screening in the random-phase approximation on r²SCAN's bands, its inverse range is 1.11 Å⁻¹.", "The search can still miss a lower structure. In 91 settled defects of a random sample, twelve further random starting structures at each charge that they held lowered the least energy at some Fermi level by over 0.1 eV in 11, in r²SCAN's first supercell. The median of those falls was 0.4 eV (17% of the gap), and the largest 1.9 eV. Counting unstable charges too, 27 of 424 states fell by over 0.1 eV. This record's values include no such further random structures.", "At a charge of −2, the stage with random starts replaced the search's earlier state, for a gain of under 0.5 eV. That earlier state didn't go on to any larger supercell or hybrid, where it could be the lower. ", "To scale any error here, 0.1 eV is 3.6% of this crystal's gap in HSE06. The tests and other runs of ours that the methods' notes cite mostly used earlier builds of the programs."], "on r²SCAN+rVV10": ["Aligned by the mean electrostatic potential, HSE06's valence-band top lies 0.29 eV below r²SCAN+rVV10's, and its conduction-band bottom 0.06 eV above r²SCAN+rVV10's, whose gap is 2.40 eV with the supercell's settings. Unless it is said below, a deep level stays put while those edges move, so its depth changes by that edge's shift.", "With r²SCAN+rVV10, VASP also relaxed the states that are stable or nearly so in a larger supercell, of 96 atoms whose images lie 15.8 Å apart, and corrected them likewise. That changed their energies by −0.09 eV at +2, −0.02 eV at +1, −0.02 eV at 0 and −0.02 eV at −1. The results include those changes, while the structures and the relaxation that follows a capture are the first cell's. Any other charge takes the change of the nearest one that was repeated.", "At a charge of +1, with two unpaired electrons and 76% of the atoms' spin on one Rh, it has 4 Te at 2.62 Å, where Cd had 4 Te at 2.83 Å. At a charge of 0, with three unpaired electrons and 77% of the atoms' spin on one Rh, it has 4 Te at 2.68 Å, where Cd had 4 Te at 2.83 Å. At a charge of +2, with one unpaired electron and 68% of the atoms' spin on one Rh, it has 4 Te at 2.56 Å, where Cd had 4 Te at 2.83 Å. At a charge of −1, with two unpaired electrons and 87% of the atoms' spin on one Rh, it has 4 Te at 2.68 to 2.72 Å, where Cd had 4 Te at 2.83 Å, and lies 0.3 Å off the site.", "At a charge of −3 it or the atoms near it can rearrange, but the best such structure that was found misses being stable by 0.78 eV where it comes nearest: it has 3 Te at 2.67 Å and 3 Mg at 2.69 to 2.73 Å, where Cd had 4 Te at 2.83 Å (of which 1 Te is now 4.13 Å away), and lies 1.5 Å off the site, and 3 Mg atoms have moved 0.8 Å towards the defect's site.", "These energies put the crystal 1 meV per atom above its competing phases of other formulas, which is within the functional's error, so it is taken as level with them, which narrows the chemical potentials' range or fixes them.", "Of that relaxation, 0.09 eV is the correction for the cell's size, mostly for the ions' polarisation beyond it. The motion and its forces are only those within the cell. By the forces that set off that motion, the phonons' mean energy is 21 meV, and so the Huang–Rhys factor is 15. That makes the band 0.19 eV wide at half its height in the cold, and 0.30 eV at 300 K. The two states' parabolas cross 2.2 eV up, which is the classical barrier to capture without light. Any error in HSE06's gap passes into these energies. Stiff modes rule the phonons' mean energy, so the Huang–Rhys factor is a lower bound. This isn't the light of a transition within Rh's own d or f shells, which wasn't calculated. In our tests of an earlier version of this method in GaN, emission peaks were 0.15 to 0.9 eV too low, or 4 to 26% of its gap.", "Where Rh has a partly filled d or f shell, its levels are less sure, since r²SCAN misplaces such a shell. That near the valence-band top, and at so high a charge, (+2/+1) may not lie in the gap at all, given the error of the correction for the cell's size.", "At a charge of +3, where it isn't stable, the last carriers may be the band's own, which only so small a cell holds near the defect. The size correction reaches 1.7 eV in the first supercell, so the energy at a charge of +3 and −3 is less sure. The level (+2/+1) lies inside r²SCAN's own valence band, and would leave the gap if it moved with that edge to HSE06's. HSE06 often makes so wide a gap too narrow, by a few tenths of an eV or, in the widest, by over 2 eV, so levels may lie further from one edge or both than is given, and one just inside the true gap may be missed. The edges' error also passes into the formation energies of charged states, and of those with a shallow or localised carrier.", "The chemical potentials rest on energies at 0 K in r²SCAN+rVV10, by our DFT code, of the elements, the host and any competing phases, each relaxed within its symmetry and searched for lower magnetic states in small cells. Those phases were picked from lists of known and predicted crystals by earlier calculations and learned potentials' estimates, so one may have been missed. Unmeasured cells that seem to be only the host with a little of the guest weren't counted.", "The formation energy depends only on the difference between the two chemical potentials, and other pairs may give the same."], "on HSE06": ["Our DFT code then relaxed the perfect cell and eight of the defect's structures in HSE06, on the same lattice but without dispersion forces. The perfect cell's atoms hardly moved. The valence-band top and the gap of 2.75 eV are HSE06's by our DFT code for the crystal's own cell, whose atoms were relaxed likewise, but on a k-mesh and with its symmetry kept. That hardly changed the gap.", "At each structure's end our DFT code searched for a lower electronic state, with the net spin free. The atoms were held in that search, so it can miss a state that is lower only once they have moved. For the states that count it found none more than 0.03 eV lower.", "With r²SCAN+rVV10, VASP also relaxed the states that are stable or nearly so in a larger supercell, of 96 atoms whose images lie 15.8 Å apart, and corrected them likewise. That changed their energies by −0.09 eV at +2, −0.02 eV at +1, −0.02 eV at 0 and −0.02 eV at −1. HSE06 wasn't run in that cell, and its energies at those charges are given the same changes. Any other charge takes the change of the nearest one that was repeated.", "As the Fermi level rises through the gap, the defect's charge goes from +1 to 0, then −1. (+1/0) lies 0.31 eV above the valence-band top and 2.44 eV below the conduction-band bottom. (0/−1) lies 1.75 eV above the valence-band top and 1.00 eV below the conduction-band bottom.", "At a charge of +1, with two unpaired electrons and 61% of the atoms' spin on one Rh, it has 4 Te at 2.62 Å, where Cd had 4 Te at 2.83 Å. At a charge of 0, with three unpaired electrons and 63% of the atoms' spin on one Rh, it has 4 Te at 2.68 Å, where Cd had 4 Te at 2.83 Å. At a charge of −1, with two unpaired electrons and 76% of the atoms' spin on one Rh, it has 4 Te at 2.69 to 2.74 Å, where Cd had 4 Te at 2.83 Å, and lies 0.3 Å off the site.", "The defect's own relaxation in HSE06 gained 0.03 eV at +3, 0.01 eV at +2, 0.00 eV at +1, 0.00 eV at 0, 0.01 eV at −1, 0.01 eV at −2 and 0.00 eV at −3.", "At a charge of −1 the defect can capture a hole from the valence-band top, which frees 1.75 eV. The atoms then move, by 4.7 amu^½ Å in mass-weighted distance, and give 0.31 eV to phonons, so the emission peaks at 1.44 eV. Of that relaxation, 0.10 eV is the correction for the cell's size, mostly for the ions' polarisation beyond it. The motion and its forces are only those within the cell. By the forces that set off that motion, the phonons' mean energy is 22 meV, and so the Huang–Rhys factor is 14. That makes the band 0.19 eV wide at half its height in the cold, and 0.31 eV at 300 K. The two states' parabolas cross 1.7 eV up, which is the classical barrier to capture without light. Any error in HSE06's gap passes into these energies. Stiff modes rule the phonons' mean energy, so the Huang–Rhys factor is a lower bound. This isn't the light of a transition within Rh's own d or f shells, which wasn't calculated. This hybrid's light, as it's calculated here, wasn't checked against measurement.", "Where Rh has a partly filled d or f shell, its levels are less sure, since its starting structures and spins come from semilocal functionals, and a hybrid too can misplace such a shell.", "HSE06 often makes so wide a gap too narrow, by a few tenths of an eV or, in the widest, by over 2 eV, so levels may lie further from one edge or both than is given, and one just inside the true gap may be missed."], "on DD-RSH-CAM": ["Our DFT code then relaxed the perfect cell and eight of the defect's structures in DD-RSH-CAM, on the same lattice but without dispersion forces. The perfect cell's atoms moved by up to 0.01 Å, which gained 0.00 eV, and the defect's structures were given the same moves beforehand. The valence-band top and the gap of 3.36 eV are DD-RSH-CAM's by our DFT code for the crystal's own cell, whose atoms were relaxed likewise, but on a k-mesh and with its symmetry kept. That narrowed the gap by 0.01 eV. DD-RSH-CAM's share of exact exchange falls from 100% at short range to 18% at long range, which is the inverse of the crystal's electronic permittivity, and is half way between at 0.4 Å.", "At each structure's end our DFT code searched for a lower electronic state, with the net spin free. The atoms were held in that search, so it can miss a state that is lower only once they have moved. At a charge of −3 the state that counts is that search's, with opposed moments and no net spin, and lies 0.04 eV below the state with no net spin from which the search began, which is part of its gain on relaxing.", "With r²SCAN+rVV10, VASP also relaxed the states that are stable or nearly so in a larger supercell, of 96 atoms whose images lie 15.8 Å apart, and corrected them likewise. That changed their energies by −0.09 eV at +2, −0.02 eV at +1, −0.02 eV at 0 and −0.02 eV at −1. DD-RSH-CAM wasn't run in that cell, and its energies at those charges are given the same changes. Any other charge takes the change of the nearest one that was repeated.", "As the Fermi level rises through the gap, the defect's charge goes from +1 to 0, then −1. (+1/0) lies 0.20 eV above the valence-band top and 3.15 eV below the conduction-band bottom. (0/−1) lies 2.00 eV above the valence-band top and 1.35 eV below the conduction-band bottom.", "That puts (+2/+1) 2.65 eV, (+1/0) 2.21 eV and (0/−1) 0.83 eV below HSE06's conduction-band bottom.", "At a charge of +1, with two unpaired electrons and 79% of the atoms' spin on one Rh, it has 4 Te at 2.63 Å, where Cd had 4 Te at 2.84 Å. At a charge of 0, with three unpaired electrons and 73% of the atoms' spin on one Rh, it has 4 Te at 2.73 Å, where Cd had 4 Te at 2.84 Å. At a charge of −1, with two unpaired electrons and 84% of the atoms' spin on one Rh, it has 4 Te at 2.74 to 2.79 Å, where Cd had 4 Te at 2.84 Å, and lies 0.3 Å off the site.", "The defect's own relaxation in DD-RSH-CAM gained 0.07 eV at +3, 0.01 eV at +2, 0.00 eV at +1, 0.01 eV at 0, 0.04 eV at −1, 0.02 eV at −2 and 0.06 eV at −3.", "At a charge of −1 the defect can capture a hole from the valence-band top, which frees 2.00 eV. Of that relaxation, 0.10 eV is the correction for the cell's size, mostly for the ions' polarisation beyond it. The motion and its forces are only those within the cell. By the forces that set off that motion, the phonons' mean energy is 23 meV, and so the Huang–Rhys factor is 14. That makes the band 0.20 eV wide at half its height in the cold, and 0.31 eV at 300 K. The two states' parabolas cross 2.3 eV up, which is the classical barrier to capture without light. Any error in DD-RSH-CAM's gap passes into these energies. Stiff modes rule the phonons' mean energy, so the Huang–Rhys factor is a lower bound. This isn't the light of a transition within Rh's own d or f shells, which wasn't calculated. This hybrid's light, as it's calculated here, wasn't checked against measurement.", "Where Rh has a partly filled d or f shell, its levels are less sure, since its starting structures and spins come from semilocal functionals, and a hybrid too can misplace such a shell."]}, "run_times": ["HSE06 single point, with a search for lower states, in our DFT code (48 atoms): 19 s on one H200.", "HSE06 relaxation, with a search for lower states, in our DFT code (48 atoms): 11 s on one H200.", "HSE06 band edges of the host in our DFT code, 2 runs (8 atoms): 7 to 15 s each on 16 vCPUs (AMD EPYC).", "HSE06 relaxation of the host's own cell in our DFT code (8 atoms): 12 s on 8 vCPUs (Intel Xeon).", "HSE06 relaxation, with a search for lower states, in our DFT code, 8 runs (48 atoms): 366 to 1,851 s each on 8 vCPUs (AMD EPYC, Intel Xeon).", "DD-RSH-CAM single point, with a search for lower states, in our DFT code (48 atoms): 22 s on one H200.", "DD-RSH-CAM relaxation, with a search for lower states, in our DFT code (48 atoms): 21 s on one H200.", "DD-RSH-CAM band edges of the host in our DFT code, 2 runs (8 atoms): 10 to 39 s each on 16 vCPUs (AMD EPYC, Intel Xeon).", "DD-RSH-CAM relaxation of the host's own cell in our DFT code (8 atoms): 51 s on 8 vCPUs (Intel Xeon).", "DD-RSH-CAM relaxation, with a search for lower states, in our DFT code, 8 runs (48 atoms): 920 to 3,837 s each on 8 vCPUs (AMD EPYC, Intel Xeon).", "HSE06 single point, with a search for lower states, in our DFT code (48 atoms): 370 s on 8 vCPUs (Intel Xeon).", "DD-RSH-CAM single point, with a search for lower states, in our DFT code (48 atoms): 626 s on 8 vCPUs (AMD EPYC).", "HSE06 single point of a reference in our DFT code, 2 runs (1 to 2 atoms): 16 to 22 s each on 8 vCPUs (AMD EPYC).", "r²SCAN+rVV10 single point, with a search for lower states, in our DFT code, 5 runs (48 atoms): 107 to 211 s each on 8 vCPUs (Intel Xeon).", "r²SCAN+rVV10 single point of a reference in our DFT code, 2 runs (1 to 2 atoms): 3 to 4 s each on 8 vCPUs (AMD EPYC)."]}